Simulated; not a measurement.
{"formula": "FeCo2Ni", "space_group": "P4/mmm", "property": "plasma frequency and Fermi velocity", "method": {"name": "r²SCAN", "program": "The DFT code and BoltzTraP2 26.3.1", "known_error": "In our tests on 28 metals, its plasma frequencies missed the measured ones by 13% in the median and were mostly too high, most of all in the magnets Fe and FeSn, at 1.7 and 2.6 times the measured."}, "notes": ["BoltzTraP2 interpolated the bands from 990 irreducible k-points. The sums over the Fermi surface are at 300 K, without spin–orbit coupling. The plasma frequency is Drude's, unscreened. All electrons are taken to have one mean free path λ, which isn't calculated. Correlations that make electrons heavier are left out.", "These are the figures of the magnetic order that is given, and can change much with that order.", "The remaining notes are on the crystal's structure and ground state.", "r²SCAN puts the magnetic metals Cr, Fe and Co too low in energy beside many of their compounds, so one that has been made can seem unstable, most of all where that element is among its competing phases.", "r²SCAN can give a metal moments that are too large, or that the real one lacks, and can choose the wrong order."], "structure": {"cell": {"a": 3.484, "c": 3.609}, "sites": [["Fe", "1a", 0, 0, 0], ["Co", "2e", 0, 0.5, 0.5], ["Ni", "1c", 0.5, 0.5, 0]], "relaxed_in": "r²SCAN", "starting_structure": "a calculated one from the Alexandria database"}, "values": {"plasma_frequency_eV": 7.21, "rms_fermi_velocity_1e5_m_per_s": 5.55, "resistivity_times_mean_free_path_1e-16_ohm_m2": 6.69, "lowest_plasma_frequency_eV": 6.98, "highest_plasma_frequency_eV": 7.64, "resistivity_times_mean_free_path_along_best_axis_1e-16_ohm_m2": 5.3, "resistivity_times_mean_free_path_along_worst_axis_1e-16_ohm_m2": 7.71, "spin_polarisation_of_current_percent": 51}, "ground_state": {"method": "r²SCAN", "program": "dft", "energy_above_hull_meV_per_atom": 66, "magnetic_order": "ferromagnetic"}, "notes_on_the_results": {"notes": ["The plasma frequency is 6.98 eV in the ab plane and 7.64 along c, with a root mean square of 7.21.", "The resistivity times λ is 7.71 × 10⁻¹⁶ Ω m² in the ab plane and 5.30 along c, with a harmonic mean of 6.69.", "The mean plasma frequency is 6.26 eV for the majority spin and 3.58 eV for the minority spin, which add in squares. In these sums the two spins have 0.13 and 0.58 states per eV and atom, with root-mean-square velocities of 11.3 and 3.05 × 10⁵ m/s. With one relaxation time, the current's spin polarisation is 51%, in favour of the majority spin."]}, "run_times": {"this_property": ["r²SCAN single point with band energies (4 atoms, 4,704 k-points, bands at 165 k-points, spin-polarised): 26 s on 4 vCPUs (AMD EPYC).", "r²SCAN single point with band energies, 5 runs (4 atoms, 4,704 k-points, spin-polarised): from 11 s (bands at 392 k-points) to 18 s (bands at 320 k-points) on 16 vCPUs, summing to 76 s.", "BoltzTraP2, band interpolation and Boltzmann transport, 3 runs (4 atoms, 11 bands): from 14 s (165 irreducible k-points) to 35 s (990 irreducible k-points) on 4 vCPUs (AMD EPYC), summing to 69 s.", "Together these used 27 vCPU-minutes."]}}